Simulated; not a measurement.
{"formula": "FrCoCl3", "space_group": "P6_3/mmc", "property": "refractive index and optical absorption", "method": {"name": "r²SCAN+U+rVV10 by independent particles, moved to HSE06's gap, without excitons, local fields, phonons or spin–orbit coupling", "program": "dft", "known_error": "We have no test on magnets, and in our tests on 54 other crystals with direct gaps over 1.2 eV, it missed the refractive index measured below the gap by 3% on average."}, "notes": ["In a magnet one shift for all transitions is crude, and those within an ion's own shell, which colour many such crystals, are missing.", "The onsets share the error of HSE06's gap. In our tests on 44 magnetic insulators of 3d metals, HSE06 missed the measured gap, mostly an edge of absorption, by 0.7 eV on average, and was usually too wide.", "The remaining notes are on the crystal's structure and ground state.", "Nearly all the compounds of Fr from which the hull is built are copies of like elements' compounds, so a missing competing phase is likelier than usual.", "In our tests on five chlorides and bromides, the gap in r²SCAN with a U was up to 1.5 eV too narrow.", "r²SCAN+U+rVV10 can choose the wrong magnetic order, or give one to a crystal that really has none."], "caution": "Some of these results are doubtful; see the notes after them.", "structure": {"cell": {"a": 7.268, "c": 5.97}, "sites": [["Fr", "2c", "1/3", "2/3", 0.25], ["Co", "2a", 0, 0, 0], ["Cl", "6h", 0.8448, 0.6896, 0.25]], "relaxed_in": "r²SCAN+U+rVV10 (U = 2.3 eV on Co)", "starting_structure": "a guess, made by putting other elements into another crystal's structure, with its cell estimated from like compounds, by learned potentials and a fit to DFT's volumes"}, "values": {"refractive_index_at_long_wavelengths": 1.77, "electronic_permittivity": 3.13, "refractive_index_at_589_nm": 1.79, "refractive_index_at_589_nm_by_polarisation": {"across c": 1.79, "along c": 1.81}, "birefringence_at_long_wavelengths": 0.025, "birefringence_at_589_nm": 0.027, "abbe_number": 43, "onset_of_direct_absorption_at_1_per_μm_eV": 4.46, "onset_above_band_gap_eV": 0.11, "onset_of_direct_absorption_at_10_per_μm_eV": 5.24, "direct_absorption_at_589_nm_per_μm": 0, "efficiency_of_an_ideal_solar_cell_0.5_μm_thick_by_direct_absorption_percent": 0.0}, "ground_state": {"method": "r²SCAN+U+rVV10", "program": "dft", "energy_above_hull_meV_per_atom": 0, "magnetic_order": "antiferromagnetic"}, "notes_on_the_results": {"notes": ["Those differ slightly, which adds to the error of any difference between the runs, and can by itself fail a check.", "Every transition is moved up by 1.33 eV, which makes the least direct gap 4.40 eV, as in HSE06. The band gap in HSE06 is 4.35 eV, and without phonons nothing is absorbed between the two.", "The transition across r²SCAN+U+rVV10's least direct gap, at M, is forbidden or nearly so: its Kane energy 2|p|²/m is under 0.01 eV. No transition at that point up to 3.0 eV higher has a mean Kane energy of 1 eV.", "Some polarisation reaches 1 per μm at 4.44 eV, and at 5.14 eV all of them do, a spread of 0.70 eV. By axis, it is first reached at 4.44 eV across c and 5.14 eV along c. In between, the strongest absorption falls back to 0.97 per μm, at 5.04 eV.", "Up to 11 eV, the mean ε₂, smoothed by 0.1 eV, has 5 peaks, of which the lowest in energy and the most prominent are 0.45 at 4.7 eV, 1.6 at 6.1 eV, 1.9 at 7.5 eV and 4.7 at 10.7 eV."]}, "run_times": {"this_property": ["HSE06 single point with band energies (10 atoms, 36 k-points, bands at 2 k-points, spin-polarised): 4.4 min on 32 vCPUs (Intel Xeon).", "PBEsol+U single point, 6 runs (10 atoms, 12 k-points, spin-polarised): 10 to 25 s each on 4 vCPUs (Intel Xeon), summing to 1.9 min.", "PBEsol+U search for the lowest filling of the orbitals (10 atoms, 12 k-points, spin-polarised, light settings): 43 s on 4 vCPUs (Intel Xeon).", "HSE06 single point with band energies (10 atoms, 36 k-points, bands at 2 k-points, spin-polarised): 45 s on 32 vCPUs (Intel Xeon).", "r²SCAN+U+rVV10 single point with independent-particle optics, 2 runs (10 atoms, 175 k-points, spin-polarised): 43 s (1 k-point for the optics, 32 empty bands) and 9.1 min (60 empty bands, k·p interpolation between the k-points) on 16 vCPUs (Intel Xeon).", "Together these used 5.5 vCPU-hours."]}}